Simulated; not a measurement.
{"formula": "YCo4Zn8", "space_group": "I4/mmm", "property": "magnetic ground state among collinear orders", "method": {"name": "r²SCAN", "program": "dft", "known_error": "On metals of V to Ni other than oxides and halides in our tests, it told rightly whether a magnet has a net moment or is an antiferromagnet in 82 of 96, made strong magnets' net moments 14% too large on average, and gave moments to 13 of 22 that have no magnetic order. Its competing phases and elements may have used any of our builds. Put on one zero, their energies agreed within 0.13 meV per atom in nine of ten, but about one magnetic run in fifty ended in another state."}, "notes": ["The moments are spins alone, and a site's is that within a sphere whose radius is about 0.4 of its atom's shortest bond.", "The polarisation is averaged over about 0.1 eV.", "Moments that are too large can reverse the polarisation's sign, as they do in iron.", "r²SCAN puts the magnetic metals Cr, Fe and Co too low in energy beside many of their compounds, so one that has been made can seem unstable, most of all where that element is among its competing phases.", "In our tests r²SCAN made most magnetic metals' net moments too large, a few by over half. A weak moment can be several times too large, and even a large one may not be real."], "caution": "Some of these results are doubtful; see the notes after them.", "values": {"magnetic_order": "ferromagnetic", "kind_of_order_is_decided_in_this_method": true, "net_moment_μB_per_formula_unit": 5.72, "magnetisation_T": 0.37, "site_moments_μB": {"Co": 1.55}, "spin_polarisation_at_fermi_level_percent": 2, "list_of_orders": [{"order": "parallel spins", "energy_meV_per_magnetic_atom": 0}, {"order": "spins opposed in none of the Co–Co pairs at 2.43 Å, half at 4.33 Å and all at 6.12 Å", "energy_meV_per_magnetic_atom": 8.8}, {"order": "spins opposed in none of the Co–Co pairs at 2.43 Å, half at 4.33 Å and half at 6.12 Å", "energy_meV_per_magnetic_atom": 13.5}, {"order": "spins opposed in none of the Co–Co pairs at 2.43 Å, all at 4.33 Å and none at 6.12 Å", "energy_meV_per_magnetic_atom": 45}, {"order": "spins opposed in all of the Co–Co pairs at 2.43 Å, all at 4.33 Å and none at 6.12 Å", "energy_meV_per_magnetic_atom": 221}]}, "structure": {"cell": {"a": 8.651, "c": 4.858}, "sites": [["Y", "2a", 0, 0, 0], ["Co", "8f", 0.25, 0.25, 0.25], ["Zn", "8i", 0.3407, 0, 0], ["Zn", "8j", 0.2724, 0.5, 0]], "relaxed_in": "r²SCAN", "starting_structure": "a calculated one from the Alexandria database"}, "ground_state": {"method": "r²SCAN", "program": "dft", "energy_above_hull_meV_per_atom": 27}, "notes_on_the_results": {"notes": ["By their coarse meshes of k-points, the list's energies can be several meV off.", "This is the lowest state found from 11 collinear starts. The list's distances and energies, per Co, are from rougher runs with fewer k-points, on the structure relaxed from parallel spins. With the two compared states relaxed and with the full k-points, the best other state of short period lies 12.5 meV per Co higher. An order that turns over less often, as with two layers up and two down, or unevenly, as with one spin in four, lies closer to parallel spins, at +10.2 meV per Co with the full k-points, but isn't counted as the best other state. The list leaves out further states, from +123 up."]}}